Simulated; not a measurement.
{"case": "In in place of Si at the interface of ScSi(010) on Si(001)", "method": "The results below are calculated by density functional theory, and not measured. Each follows the name of its functional. The learned potential PET-MAD relaxed 157 starting structures. From its lowest and displacements of the best, r²SCAN in our DFT code (PAW, 500 eV, Gaussian smearing of 0.1 eV) relaxed 18 to 0.02 eV/Å on a shifted 3×3 k-mesh, and gave the listed sites' values on 6×6. The slab has a dipole correction. Its two ends are held, at the distance that PET-MAD's relaxation or else the clean cell gave, unless r²SCAN's stress across it was over 0.3 GPa and so reset that. HSE06, also in our DFT code, ran on the whole cell at r²SCAN's structures. Its value is its difference from r²SCAN on 4×4, added to r²SCAN's. Taking that on 3×3 instead moves the energies and shifts that are given by up to 0.05 eV. For 2 of HSE06's sites our DFT code warned that a state with a gap or unpaired electrons might lie lower, which wasn't pursued. Band edges are the bulk crystal's in the same functional, placed in the cell by the potential at its atoms. For the lower density, only each region's lowest site, and any undistorted rival of a distorted one, were relaxed again by r²SCAN in a wider cell, with spin where they had it and values on 2×2. The meshes leave a change of under about 0.03 eV between the densities unresolved. A site has spin only where a moment is given. Nothing has spin–orbit coupling.", "check_against_measurements": "This method failed its check against measurements: r²SCAN missed 14 segregation and partition energies at silicides and germanides by 0.46 eV (root mean square), against 0.28 eV for guessing zero, though nearly all of those rest on one study each and about half weren't at equilibrium. Its shifts at the lowest site missed 22 measured changes in the effective barrier, mostly at unknown densities of dopant, by 0.26 eV, against 0.29 eV for guessing no change, and had the right sign for only 11 of the 15 that were 0.1 eV or more. No measurement tested the segregation energy from the semiconductor's interior, which site is lowest, the barriers themselves, or any value in HSE06 or at the lower density.", "numerical_checks": "In 24 cases at contacts, r²SCAN single points in VASP came within 0.08 eV of our DFT code's for one segregation energy each and any shift, and a finer k-mesh moved those by up to 0.04 eV. A longer search found no lower site for that energy but for a form of Se in Si that only a dense sheet can take. A slab thinner by a fifth moved four dopants' energies at one contact by up to 0.07 eV from the semiconductor's interior and 0.13 eV from the metal's.", "limits": "This is one ordered interface at 0 K, with one dopant atom in each cell. It has no steps, dislocations, vacancies, clusters or second phases, which can dominate a real sample, and nothing tests whether so much of the dopant would dissolve.", "interface": "Calculated figures here are r²SCAN's, unless another method is named. ScSi (CrB type, space group Cmcm, with a = 3.99, b = 9.89 and c = 3.66 Å before straining) is laid with its (010) face on Si(001), and its [1 0 0] direction along the semiconductor's [1 1 0]. The semiconductor has r²SCAN's own lattice, and the contact is strained to fit it, by −3.5% along that direction and +5.1% across it. That leaves it under a mean tension of 1.7 GPa, which a relaxed film lacks. That stress lowers a dopant's energy inside the contact by about 0.05 eV for each 5 Å³ that it adds, and does the opposite for one that shrinks the crystal. This orientation was picked because it fits a small cell, and needn't be the one in which a real film grows. The Si ends in a plane of 4 Si. The next plane has 4 Sc, and the one over it 4 Sc. The bonds from the semiconductor to the contact, up to 1.2 times the sum of the covalent radii, are 28 Si–Sc of 2.73 to 2.82 Å. The slab has 29 Å of the semiconductor under 15 Å of the contact. The contact's far face is held on the strained crystal's sites, and is bare. Hydrogen closes every bond of the semiconductor's far face. In r²SCAN the Fermi level lies in or close to the conduction band, so carriers bend the bands, by 0.09 eV between a depth of 8 Å and where the barrier is read. The learned potential PET-MAD searched over where each crystal ends and how the two lie, with single atoms of Sc and Si added or removed, and r²SCAN relaxed 6 of its lowest structures. The lowest of those was taken. Short anneals with that potential then found no lower arrangement of the same atoms. The search may have missed a lower structure, and kept only abrupt ones, so any mixing or further reaction of the two crystals is left out. The structure wasn't compared with a measured one.", "definitions": "The segregation energy is that of the cell with In on the lowest site found at the interface, less that with it on the lowest found in one side's interior, both in place of Si. It is negative where the dopant prefers the interface, which reaches from about 3.8 Å under the boundary to 3.8 Å over it. The boundary is the height at which Si, below, meets ScSi. The energies in sites count from that lowest site at the interface. Every cell is neutral and has one dopant, so in an interior too the dopants form a sheet. Its carriers can pass to the other side, 1 to 2 nm away, so that reference isn't a bulk crystal's at a set Fermi level. The shift is the doped cell's barrier for electrons less the clean cell's, from the electrostatic potential at the deep atoms of each side, so that it includes any band bending in the first 1 to 2 nm. The barrier for holes changes by as much the other way. A barrier lies between the Fermi level and a band edge of bulk Si, and is negative where the Fermi level is in that band. In was also tried in place of Sc or as an interstitial, with DFT only where the potential put that near the lowest. Sites that replace different atoms are compared at the chemical potentials that the crystals Si and ScSi set.", "warnings": ["Some of these results are doubtful; see the notes after them."], "dopant_density_in_1e14_per_cm2": 1.69, "segregation_energy_eV": {"from the interior of Si": {"r2SCAN": -0.95, "HSE06": -1.13}, "from the interior of ScSi": {"r2SCAN": -0.83, "HSE06": -0.9}}, "electron_barrier_shift_eV": {"r2SCAN": 0.05, "HSE06": 0.1}, "lowest_site_at_the_interface": {"relaxed_in": "r2SCAN", "place": "the second atomic layer of Si", "sort": "in place of Si", "height_over_the_boundary_A": -1.9, "neighbours": "4 Si at 2.48 to 2.66 Å and 2 Sc at 2.94 Å", "replaces_atom": 86}, "partition_energy_eV": {"inside ScSi less inside Si": {"r2SCAN": -0.12, "HSE06": -0.24}}, "barriers_eV": {"r2SCAN": {"clean": {"for electrons": -0.04, "for holes": 0.82}, "doped": {"for electrons": 0.01, "for holes": 0.77}}, "HSE06": {"clean": {"for electrons": -0.01, "for holes": 1.16}, "doped": {"for electrons": 0.09, "for holes": 1.06}}}, "at_a_lower_density_in_r2SCAN": {"dopant_density_in_1e14_per_cm2": 0.42, "segregation_energy_eV": {"from the interior of Si": -0.71, "from the interior of ScSi": -0.86}, "electron_barrier_shift_eV": 0.0, "neighbours_at_the_interface": "4 Si at 2.49 to 2.66 Å and 2 Sc at 2.94 Å"}, "over_all_sorts_of_site_in_r2SCAN": {"lowest_sort": {"at the interface": "in place of Si", "inside Si": "in place of Si", "inside ScSi": "in place of Sc"}, "segregation_energy_eV": {"from the interior of Si": -0.95, "from the interior of ScSi": -0.8}, "electron_barrier_shift_eV": 0.05}, "sites": [{"relaxed_in": "r2SCAN", "place": "the interior of Si", "sort": "in place of Si", "height_over_the_boundary_A": -15.3, "neighbours": "4 Si at 2.51 to 2.54 Å", "replaces_atom": 43, "counts_as_the_interface": false, "energy_eV": {"r2SCAN": 0.95, "HSE06": 1.13}, "raises_the_upper_ends_levels_against_the_lowers_by_eV": {"r2SCAN": -0.65}}, {"relaxed_in": "r2SCAN", "place": "the seventh atomic layer of Si", "sort": "in place of Si", "height_over_the_boundary_A": -8.5, "neighbours": "4 Si at 2.51 Å", "replaces_atom": 48, "counts_as_the_interface": false, "energy_eV": {"r2SCAN": 0.77}, "raises_the_upper_ends_levels_against_the_lowers_by_eV": {"r2SCAN": -0.66}}, {"relaxed_in": "r2SCAN", "place": "the third atomic layer of Si", "sort": "in place of Si", "height_over_the_boundary_A": -3.2, "neighbours": "4 Si at 2.49 to 2.53 Å and 1 Sc at 3.43 Å", "replaces_atom": 85, "counts_as_the_interface": true, "energy_eV": {"r2SCAN": 0.08, "HSE06": 0.1}, "electron_barrier_shift_eV": {"r2SCAN": 0.21, "HSE06": 0.29}}, {"relaxed_in": "r2SCAN", "place": "the second atomic layer of Si", "sort": "in place of Si", "height_over_the_boundary_A": -1.9, "neighbours": "4 Si at 2.48 to 2.66 Å and 2 Sc at 2.94 Å", "replaces_atom": 86, "counts_as_the_interface": true, "energy_eV": {"r2SCAN": 0.0, "HSE06": 0.0}, "electron_barrier_shift_eV": {"r2SCAN": 0.05, "HSE06": 0.1}}, {"relaxed_in": "r2SCAN", "place": "the first atomic layer of Si", "sort": "in place of Si", "height_over_the_boundary_A": -0.4, "neighbours": "2 Si at 2.58 Å and 5 Sc at 2.88 to 2.91 Å", "replaces_atom": 87, "counts_as_the_interface": true, "energy_eV": {"r2SCAN": 0.46}, "electron_barrier_shift_eV": {"r2SCAN": 0.02}}, {"relaxed_in": "r2SCAN", "place": "the third atomic layer of ScSi", "sort": "in place of Si", "height_over_the_boundary_A": 2.9, "neighbours": "2 Si at 2.64 Å and 7 Sc at 2.83 to 3.06 Å", "replaces_atom": 90, "counts_as_the_interface": true, "energy_eV": {"r2SCAN": 0.76}, "electron_barrier_shift_eV": {"r2SCAN": 0.0}}, {"relaxed_in": "r2SCAN", "place": "the interior of ScSi", "sort": "in place of Sc", "height_over_the_boundary_A": 7.1, "neighbours": "7 Si at 2.73 to 3.13 Å and 10 Sc at 3.32 to 3.86 Å", "replaces_atom": 117, "counts_as_the_interface": false, "energy_eV": {"r2SCAN": 0.8}}, {"relaxed_in": "r2SCAN", "place": "the interior of ScSi", "sort": "in place of Si", "height_over_the_boundary_A": 9.7, "neighbours": "2 Si at 2.63 Å and 7 Sc at 2.82 to 3.04 Å", "replaces_atom": 122, "counts_as_the_interface": false, "energy_eV": {"r2SCAN": 0.83, "HSE06": 0.9}}], "change_in_an_electrons_potential_energy": {"about": "In r²SCAN, with the dopant on that lowest site: the median over the other atoms in slices of 4 Å, against the deep atoms of Si.", "height_over_the_boundary_A": [-29, -26, -22, -18, -14, -10, -6, -2, 2, 6, 10, 14], "eV": [0.0, 0.0, 0.0, 0.0, 0.01, 0.02, 0.04, -0.03, -0.04, -0.04, -0.05, -0.05]}, "structures": {"about": "Cartesian positions in Å, both relaxed in r²SCAN. The doped one has the lowest site at the interface, and began from PET-MAD's relaxed structure. Atoms count from 1.", "cell": [[7.6993, 0.0, 0.0], [0.0, 7.6993, 0.0], [0.0, 0.0, 58.3135]], "boundary_z": 36.73, "held_atoms": [1, 2, 9, 10, 17, 18, 25, 26, 33, 34, 35, 36, 37, 38, 39, 40, 123, 124, 131, 132, 139, 140, 147, 148], "clean": ["Si 1.607 5.764 7.814", "Si 1.955 7.689 9.099", "Si 3.876 3.839 10.459", "Si 3.839 5.764 11.820", "Si 5.763 1.915 13.182", "Si 5.765 3.840 14.543", "Si 7.690 7.690 15.905", "Si 7.689 1.916 17.267", "Si 1.607 1.914 7.814", "Si 1.955 3.839 9.099", "Si 3.876 7.689 10.460", "Si 3.839 1.915 11.820", "Si 5.763 5.765 13.181", "Si 5.765 7.689 14.543", "Si 7.690 3.840 15.905", "Si 7.689 5.765 17.268", "Si 5.457 5.764 7.813", "Si 5.805 7.689 9.099", "Si 0.026 3.840 10.459", "Si 7.688 5.764 11.820", "Si 1.914 1.915 13.182", "Si 1.916 3.840 14.543", "Si 3.840 7.690 15.905", "Si 3.840 1.916 17.267", "Si 5.457 1.914 7.814", "Si 5.805 3.839 9.099", "Si 0.026 7.689 10.460", "Si 7.688 1.915 11.820", "Si 1.914 5.765 13.182", "Si 1.916 7.690 14.543", "Si 3.840 3.841 15.905", "Si 3.840 5.765 17.267", "H 0.133 5.764 7.613", "H 2.172 5.764 6.440", "H 2.174 1.914 6.441", "H 0.134 1.914 7.611", "H 3.983 5.764 7.611", "H 6.024 5.764 6.440", "H 3.983 1.914 7.613", "H 6.022 1.914 6.440", "Si 1.915 5.766 18.630", "Si 1.915 7.691 19.992", "Si 3.839 3.841 21.354", "Si 3.840 5.766 22.716", "Si 5.764 1.917 24.078", "Si 5.765 3.842 25.441", "Si 7.690 7.691 26.803", "Si 7.690 1.917 28.165", "Si 1.915 5.766 29.527", "Si 1.915 7.691 30.888", "Si 3.840 3.840 32.250", "Si 1.915 1.916 18.630", "Si 1.915 3.841 19.992", "Si 3.839 7.691 21.354", "Si 3.840 1.917 22.716", "Si 5.764 5.766 24.078", "Si 5.765 7.691 25.441", "Si 7.690 3.841 26.803", "Si 7.690 5.766 28.165", "Si 1.915 1.916 29.527", "Si 1.915 3.841 30.888", "Si 3.840 7.690 32.250", "Si 5.764 5.766 18.630", "Si 5.764 7.691 19.992", "Si 7.689 3.841 21.354", "Si 7.689 5.766 22.716", "Si 1.915 1.917 24.078", "Si 1.915 3.842 25.441", "Si 3.840 7.691 26.803", "Si 3.840 1.917 28.165", "Si 5.765 5.766 29.527", "Si 5.765 7.691 30.888", "Si 7.690 3.841 32.250", "Si 5.764 1.916 18.630", "Si 5.764 3.841 19.992", "Si 7.689 7.691 21.354", "Si 7.689 1.917 22.716", "Si 1.915 5.766 24.078", "Si 1.915 7.691 25.441", "Si 3.840 3.841 26.803", "Si 3.840 5.766 28.165", "Si 5.765 1.916 29.527", "Si 5.765 3.841 30.888", "Si 7.690 7.690 32.250", "Si 3.840 5.765 33.601", "Si 5.765 1.916 34.951", "Si 5.765 3.841 36.452", "Sc 3.840 1.916 37.020", "Sc 5.765 3.842 39.175", "Si 3.840 1.917 39.767", "Sc 3.840 7.691 41.947", "Si 5.765 1.917 41.341", "Si 3.840 1.916 33.601", "Si 5.765 5.765 34.951", "Si 5.764 7.690 36.452", "Sc 3.840 5.765 37.020", "Sc 5.765 7.691 39.175", "Si 3.840 5.766 39.767", "Sc 3.840 3.842 41.946", "Si 5.765 5.767 41.341", "Si 7.690 5.765 33.601", "Si 1.915 1.916 34.951", "Si 1.915 3.841 36.452", "Sc 7.690 1.915 37.020", "Sc 1.915 3.842 39.175", "Si 7.690 1.917 39.767", "Sc 7.690 7.692 41.947", "Si 1.915 1.917 41.341", "Si 7.690 1.916 33.601", "Si 1.915 5.765 34.951", "Si 1.916 7.690 36.452", "Sc 7.690 5.766 37.020", "Sc 1.916 7.691 39.175", "Si 7.690 5.767 39.767", "Sc 7.690 3.842 41.946", "Si 1.915 5.767 41.341", "Sc 1.915 5.769 44.113", "Si 7.690 3.844 44.716", "Sc 7.689 1.919 46.881", "Sc 1.914 3.844 49.073", "Si 7.689 1.919 49.648", "Si 1.915 3.844 46.290", "Sc 7.689 7.694 51.813", "Si 1.914 1.920 51.221", "Sc 1.915 1.919 44.113", "Si 7.690 7.693 44.716", "Sc 7.689 5.769 46.881", "Sc 1.915 7.694 49.073", "Si 7.689 5.769 49.648", "Si 1.915 7.694 46.290", "Sc 7.689 3.845 51.813", "Si 1.914 5.769 51.221", "Sc 5.765 5.769 44.113", "Si 3.840 3.844 44.716", "Sc 3.840 1.919 46.881", "Sc 5.764 3.844 49.073", "Si 3.839 1.920 49.648", "Si 5.765 3.844 46.290", "Sc 3.839 7.694 51.813", "Si 5.764 1.920 51.221", "Sc 5.765 1.919 44.113", "Si 3.840 7.693 44.716", "Sc 3.840 5.769 46.881", "Sc 5.764 7.694 49.073", "Si 3.839 5.769 49.648", "Si 5.765 7.693 46.290", "Sc 3.839 3.845 51.813", "Si 5.764 5.769 51.221"], "doped": ["Si 1.607 5.764 7.666", "Si 1.955 7.689 8.951", "Si 3.875 3.839 10.312", "Si 3.838 5.764 11.673", "Si 5.763 1.914 13.035", "Si 5.765 3.839 14.398", "Si 7.689 7.690 15.761", "Si 7.689 1.915 17.124", "Si 1.607 1.914 7.666", "Si 1.955 3.839 8.951", "Si 3.875 7.689 10.312", "Si 3.838 1.914 11.673", "Si 5.763 5.764 13.035", "Si 5.765 7.689 14.397", "Si 7.689 3.839 15.760", "Si 7.688 5.764 17.123", "Si 5.457 5.764 7.666", "Si 5.805 7.689 8.951", "Si 0.026 3.839 10.312", "Si 7.688 5.764 11.674", "Si 1.913 1.914 13.036", "Si 1.915 3.839 14.398", "Si 3.841 7.690 15.761", "Si 3.840 1.915 17.124", "Si 5.457 1.914 7.666", "Si 5.805 3.839 8.951", "Si 0.026 7.689 10.312", "Si 7.688 1.914 11.673", "Si 1.914 5.764 13.036", "Si 1.915 7.689 14.398", "Si 3.840 3.839 15.761", "Si 3.840 5.764 17.123", "H 0.133 5.764 7.465", "H 2.172 5.764 6.293", "H 2.174 1.914 6.293", "H 0.134 1.914 7.463", "H 3.983 5.764 7.463", "H 6.024 5.764 6.293", "H 3.983 1.914 7.465", "H 6.022 1.914 6.292", "Si 1.914 5.765 18.483", "Si 1.914 7.688 19.847", "Si 3.837 3.842 21.212", "Si 3.838 5.765 22.579", "Si 5.764 1.916 23.924", "Si 5.764 3.831 25.293", "Si 7.681 7.699 26.664", "Si 7.687 1.916 28.044", "Si 1.914 5.764 29.320", "Si 1.914 7.639 30.717", "Si 3.807 3.872 32.115", "Si 1.914 1.915 18.487", "Si 1.914 3.842 19.848", "Si 3.837 7.688 21.212", "Si 3.835 1.916 22.571", "Si 5.764 5.766 23.941", "Si 5.764 7.699 25.294", "Si 7.681 3.832 26.663", "Si 7.668 5.765 28.009", "Si 1.914 1.915 29.411", "Si 1.914 3.890 30.719", "Si 3.806 7.662 32.114", "Si 5.764 5.765 18.487", "Si 5.764 7.689 19.851", "Si 7.691 3.842 21.212", "Si 7.690 5.765 22.579", "Si 1.915 1.916 23.941", "Si 1.915 3.838 25.309", "Si 3.847 7.699 26.664", "Si 3.842 1.916 28.044", "Si 5.764 5.766 29.408", "Si 5.764 7.687 30.785", "Si 7.721 3.872 32.116", "Si 5.764 1.915 18.488", "Si 5.764 3.841 19.851", "Si 7.691 7.688 21.212", "Si 7.693 1.915 22.571", "Si 1.914 5.766 23.947", "Si 1.915 7.693 25.309", "Si 3.848 3.832 26.664", "Si 3.860 5.765 28.009", "Si 5.765 1.916 29.417", "Si 5.764 3.844 30.784", "Si 7.722 7.663 32.115", "Si 3.848 5.768 33.532", "In 5.764 1.917 34.732", "Si 5.764 3.902 36.497", "Sc 3.862 1.918 36.977", "Sc 5.763 3.856 39.198", "Si 3.842 1.918 39.746", "Sc 3.836 7.693 41.940", "Si 5.763 1.918 41.342", "Si 3.686 1.918 33.387", "Si 5.764 5.769 34.943", "Si 5.763 7.634 36.499", "Sc 3.822 5.768 37.015", "Sc 5.764 7.679 39.198", "Si 3.836 5.767 39.764", "Sc 3.837 3.843 41.941", "Si 5.763 5.767 41.353", "Si 7.680 5.768 33.532", "Si 1.915 1.916 34.878", "Si 1.914 3.833 36.394", "Sc 7.665 1.918 36.977", "Sc 1.914 3.841 39.147", "Si 7.685 1.918 39.746", "Sc 7.691 7.693 41.941", "Si 1.914 1.918 41.315", "Si 7.843 1.917 33.387", "Si 1.914 5.767 34.883", "Si 1.915 7.703 36.393", "Sc 7.705 5.768 37.014", "Sc 1.913 7.694 39.147", "Si 7.691 5.767 39.764", "Sc 7.690 3.843 41.941", "Si 1.914 5.767 41.329", "Sc 1.914 5.768 44.105", "Si 7.688 3.843 44.712", "Sc 7.689 1.919 46.879", "Sc 1.914 3.844 49.072", "Si 7.689 1.920 49.648", "Si 1.914 3.843 46.287", "Sc 7.689 7.694 51.814", "Si 1.914 1.920 51.221", "Sc 1.914 1.919 44.103", "Si 7.689 7.693 44.713", "Sc 7.689 5.768 46.878", "Sc 1.914 7.694 49.073", "Si 7.689 5.769 49.648", "Si 1.914 7.694 46.287", "Sc 7.689 3.845 51.814", "Si 1.914 5.769 51.221", "Sc 5.764 5.768 44.116", "Si 3.839 3.843 44.713", "Sc 3.839 1.919 46.879", "Sc 5.764 3.844 49.073", "Si 3.839 1.920 49.648", "Si 5.764 3.843 46.289", "Sc 3.839 7.694 51.814", "Si 5.764 1.920 51.221", "Sc 5.764 1.919 44.110", "Si 3.839 7.693 44.713", "Sc 3.839 5.768 46.878", "Sc 5.764 7.694 49.073", "Si 3.839 5.769 49.648", "Si 5.764 7.694 46.289", "Sc 3.839 3.845 51.814", "Si 5.764 5.769 51.221"]}, "notes_on_the_results": {"warnings": ["In r²SCAN a site in the third atomic layer of Si is only 0.08 eV over the interface's lowest and gives a shift of +0.21 eV, so the shift hangs on which is taken.", "In r²SCAN the Fermi level of the clean and doped cells lies at or past a band edge of Si. Carriers then limit the shift, which depends on the method's gap and the slab's thickness.", "In HSE06 the Fermi level of the clean cell lies at or past a band edge of Si. Carriers then limit the shift, which depends on the method's gap and the slab's thickness.", "In r²SCAN a site about halfway to the interior of Si differs from the like site there by −0.19 eV, so that reference depends on its depth or its neighbours.", "In r²SCAN the segregation energy from Si changes by +0.24 eV at the lower density, so the main value isn't a lone dopant's."]}, "run_times": ["r²SCAN relaxation in our DFT code, 21 runs (148 atoms): 152 to 576 s each on 16 vCPUs (AMD EPYC, Intel Xeon).", "search of the dopant's sites with the learned potential PET-MAD (148 atoms): 512 s on 16 vCPUs (AMD EPYC).", "r²SCAN single point in our DFT code, 26 runs (2 to 148 atoms): 3 to 663 s each on 16 vCPUs (AMD EPYC).", "run in our DFT code that needed a larger machine (148 atoms): 434 s on 16 vCPUs (AMD EPYC).", "r²SCAN single point in our DFT code, 3 runs (148 to 592 atoms): 275 to 916 s each on 32 vCPUs (AMD EPYC).", "run in our DFT code that needed a larger machine, 3 runs (148 to 592 atoms): 289 to 660 s each on 32 vCPUs (AMD EPYC).", "r²SCAN single point in our DFT code, 3 runs (148 to 592 atoms): 481 to 722 s each on 60 vCPUs (Intel Xeon).", "HSE06 single point in our DFT code, 10 runs (148 atoms): 229 to 484 s each on 32 vCPUs (AMD EPYC).", "HSE06 single point in our DFT code, 3 runs (148 atoms): 2,784 to 5,450 s each on 60 vCPUs (Intel Xeon).", "HSE06 single point in our DFT code, 3 runs (148 atoms): 201 to 269 s each on 16 vCPUs (AMD EPYC).", "run in our DFT code that needed a larger machine, 4 runs (592 atoms): 538 to 677 s each on 60 vCPUs (AMD EPYC, Intel Xeon).", "r²SCAN relaxation in our DFT code, 4 runs (592 atoms): 508 to 938 s each on 60 vCPUs (AMD EPYC, Intel Xeon).", "r²SCAN band edges of a bulk crystal in our DFT code, 2 runs (2 atoms): 5 s each on 16 vCPUs (AMD EPYC).", "HSE06 band edges of a bulk crystal in our DFT code (2 atoms): 7 s on 16 vCPUs (AMD EPYC)."]}